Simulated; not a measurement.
{"fragment": "CH3", "formula": "CH3", "covered_by": "Cl*, 14 in the cell, or 10.3 a nm²", "face": "C54-TiSi₂(111)", "about": "Part of a network of reactions for the thermal atomic layer deposition of TiSi2 on itself. The slab was cut from the crystal at rev-vdW-DF2's lattice (a = 4.805, b = 8.267, c = 8.541 Å), and is 6.9 Å thick, with its lowest 42% of atoms held and Si outermost. In rev-vdW-DF2 it had the lowest surface energy of 26 endings of 9 low-index faces that aren't polar, each in its smallest cell, at chemical potentials midway between those of the film's equilibria with its two neighbouring solids. In rev-vdW-DF2's tests of this slab with Cl, CO and an adatom, a finer k-mesh than the energies' moved an energy of adsorption by up to 0.01 eV (1.1%), a wider cell (where the site was the same) by 0.006 eV (0.5%), and more held layers by 0.04 eV (3.5%), where the percentages are of those energies' mean size. The film is taken to be this form of the crystal, though it may grow in another, or be amorphous.", "method": "Plane-wave PAW DFT in our DFT code. rev-vdW-DF2 made the structures and vibrations, from starts that learned potentials proposed, and r²SCAN+rVV10, optB88-vdW and RPBE are single points on those structures. optB88-vdW is close kin to rev-vdW-DF2, so their agreement shows little. RPBE has no dispersion, so it binds large fragments too weakly, to the slab and to each other. A star marks what is adsorbed. Energies are electronic, with no zero-point energy unless they say so. PET-MAD ran with D3 dispersion. The slab is Ti24Si48, with its lowest 30 atoms held, in a cell of 1.36 nm² by 22.5 Å, with a dipole correction. Its k-mesh is 2×2 shifted for structures and 3×3 for energies, which are extrapolated from a Gaussian smearing of 0.2 eV. Each energy had a search for lower electronic states. rev-vdW-DF2's also tested for a magnet, and the other methods have spin only where it found one. In a bond or a structure the slab's atoms are marked (s) and the layer's (l), and z is from the slab's highest atom under the layer alone. Atoms count as bonded within 1.22 times the sum of their covalent radii plus 0.1 Å, and hollows of different stacking aren't told apart. Wavenumbers are with the slab held still, so by the reduced mass the stretch of a bond to one of its atoms is too low, by up to about half where that atom is much the lighter. The layer is held still too, so the stretch of a heavy atom's bond to one of its light atoms can be several times too low. The layer's copies are spectators, and whatever the equation names is added to them. Every structure has that same count, which stay whole on the slab but are arranged anew, and its energy is taken against the layer alone, as its own search arranged it, which needn't be the lowest way. What is added can squeeze the spectators into the rest of a small cell, which can cost more than on a wide face at this coverage. Only a metal atom that is added, bare or in a complex, may bond to spectators, and not if one of its ligands is their like. Any other bond to one counts as another species, and so as another step. Whether such a layer would form, or last at a process's temperature, isn't tested here.", "the_layer_alone_in_rev-vdW-DF2": {"copies_by_their_bonds": {"Cl to 1 Si and 1 Ti": 6, "Cl to 1 Si": 6, "Cl to 1 Si and 2 Ti": 2}, "it_rebuilds_the_face": "It moves atoms of the slab by up to about 1.6 Å."}, "known_errors": ["Against 9 binding energies of H, O and small molecules on Ru, Rh and Ir, derived from measurements, the mean absolute error was 0.33 eV (29% of the mean size) in rev-vdW-DF2, 0.49 (43%) in r²SCAN+rVV10, 0.33 (29%) in optB88-vdW and 0.29 (25%) in RPBE. In rev-vdW-DF2, all of them were too strong. RPBE's error is mostly that of NH₃ and two alkanes, which it binds too weakly or not at all. In rev-vdW-DF2, 7 differences between them of over 0.2 eV (0.61 on average) were 25% off, and 100% had the right sign. So rev-vdW-DF2 missed our pass mark (0.2 eV and 25%, with differences under 50% off and 85% right in sign). Trends between faces are barely tested. No measured case had a halogen, a precursor or a large ligand, or was on Mo or a compound.", "That check is of clean faces. Among spectators only two values were checked, water's binding among O on Ru and CO's barrier to burning among O on Rh (with 0.44 of a layer, against the measured 0.5), and the mean absolute error was 0.18 eV (20% of the mean size) in rev-vdW-DF2, 0.33 (37%) in r²SCAN+rVV10, 0.18 (21%) in optB88-vdW and 0.27 (30%) in RPBE. These are too few for a pass.", "A lower arrangement may exist. A fragment that is no step's reactant has seldom had such a start.", "Of 161 random states and tops on covered faces, a search twice as long from another seed found one lower by over 0.1 eV for 29 (18%), by 1.12 eV at most, and only a higher one for 25. It found one for 1 of the 2 that had none.", "In 14 random cases with no spin in the narrower cells, VASP's r²SCAN+rVV10 gave the saddles' heights over their two ends within 0.008 eV of this program's on average (1.0% of their mean size), and 0.04 eV at worst."], "search": "The learned potential PET-MAD relaxed 124 starts, and then 64 changes to the lowest. Some were set aside, as one of the slab's atoms left its site (19 starts); a spectator rose out of contact with the slab (17 starts); it bonded to a spectator (6 starts). Another learned potential relaxed the lowest again. DFT relaxed 5 of the proposed structures.", "reaction": "CH3(g) → CH3*", "its_energy_eV": {"covered": {"rev-vdW-DF2": -1.86, "r²SCAN+rVV10": -1.76, "optB88-vdW": -1.85, "RPBE": -1.03, "range": "0.83 eV, 51% of their mean size (0.10 eV without RPBE)", "signs": "agree"}, "clean": {"rev-vdW-DF2": -2.18, "r²SCAN+rVV10": -2.09, "optB88-vdW": -2.11, "RPBE": -1.72}}, "rise_from_the_clean_face_eV": {"rev-vdW-DF2": 0.32, "r²SCAN+rVV10": 0.32, "optB88-vdW": 0.27, "RPBE": 0.69, "range": "0.42 eV, 105% of their mean size (0.05 eV without RPBE)", "signs": "agree"}, "in_rev-vdW-DF2": {"bonded": "C to 1 Si", "bonded_on_the_clean_face": "C to 1 Si", "bonds_to_the_slab_Å": {"C1–Si(s)": [1.9]}, "own_bonds_Å": {"C1–H2": 1.1, "C1–H3": 1.1, "C1–H4": 1.1}, "bader_charge_e": -0.58, "bader_charges_e": {"C1": -0.69, "H2": 0.04, "H3": 0.03, "H4": 0.04}, "work_function_eV": {"the_layer_alone": 5.39, "with_it": 5.22}, "to_the_nearest_spectators_Å": ["H2–Cl(l) 2.65", "H3–Cl(l) 2.76", "C1–Cl(l) 3.04"], "structure_Å": "C1 0.00 0.00 1.64; H2 -0.07 1.09 1.58; H3 1.05 -0.27 1.82; H4 -0.61 -0.36 2.48; Si(s) -0.60 -0.88 0.06; Cl(l) -1.78 2.15 -0.14; Cl(l) 2.26 -2.47 0.66; Cl(l) -0.81 -2.87 1.05"}, "doubts": ["Some of these results are doubtful; see the notes after them."], "notes_on_the_results": {"doubts": ["CH3*, with the layer, moves an atom of the slab by about 2.03 Å, so it doesn't simply lie on the face as that was cut.", "In rev-vdW-DF2 1 of 5 starts of CH3* didn't stay as they were. The lowest of those moved an atom of the surface by 2.3 Å, 0.05 eV above the given state."]}, "run_times": ["a search for a fragment's layers with the learned potential PET-MAD (96 atoms): 2,036 s on 16 vCPUs (AMD EPYC).", "anneals by molecular dynamics, and relaxations with a learned potential, and not DFT (86 atoms): 77 s on one shared H100.", "relaxations with a learned potential, and not DFT, 2 runs (86 to 90 atoms): 1 to 2 s each on one shared H100.", "rev-vdW-DF2 relaxation of a slab in our DFT code, 10 runs (86 to 90 atoms): 74 to 348 s each on 16 vCPUs (AMD EPYC, Intel Xeon).", "rev-vdW-DF2 single point on a slab in our DFT code, with a search for lower electronic states, 5 runs (86 to 90 atoms): 22 to 321 s each on 16 vCPUs (AMD EPYC, Intel Xeon).", "a search for a fragment's poses with the learned potential PET-MAD (76 atoms): 107 s on 16 vCPUs (AMD EPYC).", "a search for a fragment's poses among spectators with the learned potential PET-MAD (90 atoms): 975 s on 16 vCPUs (AMD EPYC).", "r²SCAN+rVV10 single point on a slab in our DFT code, with a search for lower electronic states, 3 runs (86 to 90 atoms): 140 to 607 s each on 16 vCPUs (AMD EPYC, Intel Xeon).", "optB88-vdW single point on a slab in our DFT code, with a search for lower electronic states, 3 runs (86 to 90 atoms): 46 to 134 s each on 16 vCPUs (AMD EPYC, Intel Xeon).", "RPBE single point on a slab in our DFT code, with a search for lower electronic states, 3 runs (86 to 90 atoms): 30 to 184 s each on 16 vCPUs (AMD EPYC, Intel Xeon).", "rev-vdW-DF2 force constants of an adsorbate by finite differences in our DFT code (90 atoms): 938 s on 16 vCPUs (Intel Xeon)."]}